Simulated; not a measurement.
{"property": "adsorption energy", "adsorbate": "N2O", "adsorbate_name": "nitrous oxide", "adsorbate_formula": "N2O", "surface": "bare hexagonal La₂O₃(0001)", "series": ["Adsorption of oxidants on bare hexagonal La₂O₃(0001), changing the oxidant", "Adsorption of N2O on bare oxides, changing the oxide"], "definition": "The energy of the slab with one adsorbate, less those of the relaxed clean slab and the free adsorbate, so that a negative one means binding. It has no zero-point, thermal or spin–orbit term.", "method": "Plane-wave PAW DFT, with a dipole correction and Gaussian smearing of 0.01 eV, extrapolated to none. r²SCAN+rVV10 relaxed the slabs at a cutoff of 570 eV with the Γ point. rev-vdW-DF2, RPBE-D3, HSE06-D3 and ωB97M-V are self-consistent single points on those structures, at 510 eV (570 for ωB97M-V). D3 is the dftd3 library's, with zero damping for RPBE and Becke–Johnson damping for HSE06. The free adsorbate is in a box, at Γ. The DFT code's cutoffs are the middle of a smooth edge, and its single points have its search for lower electronic states. The slab's runs have no spin, and that with the adsorbate was tested for a magnetic state.", "slab": "The slab was cut from the bulk crystal, with 2 layers of five planes, of which the lowest is held. Its back is bare and relaxed. Its cell has 54 O and 36 La, and one adsorbate on one side, which is 0.83 per nm².", "search": "The learned potential PET-MAD with D3 proposed poses from 80 starts and 24 further moves. DFT took a few steps in 10 trials, and went on to relax 4. The search was for the whole molecule, and didn't look for its reactions, whose products may lie much lower. Starts were put in contact, so a barrier may lie between the gas and a structure here.", "known_errors": "Against 25 measured energies of small molecules on bare MgO, TiO₂ and ZnO, r²SCAN+rVV10 passed our check. It missed them by 0.12 eV on average (20% of their mean), always binding too strongly, and changes between like cases by 0.08 eV (23%). The other methods' errors in the energies were 9% in rev-vdW-DF2, 17% in RPBE-D3, 24% in HSE06-D3 and 19% in ωB97M-V. In 76 adsorptions of molecules on silicon and, less often, its oxide and nitride, mostly weak ones, the mean differences from our values corrected to CCSD(T) were 8% (0.05 eV) for r²SCAN+rVV10, 10% for rev-vdW-DF2, 12% for ωB97M-V, 15% for RPBE-D3 and 17% for HSE06-D3. In 70 random cases, two searches that were at least as thorough as this one differed by over 0.05 eV in five (by up to 1.2 eV, or about 50%), and in a sixth only one of them found a minimum with the molecule whole. So a lower structure is missed in a few per cent or more. In 25 cases, 1.3 to 2 times the area moved the energy by 0.02 eV on average (1%), and 0.19 at most. In 27 cases on nine crystalline faces, a slab half as thick again moved it by 0.01 eV on average (1%) and 0.08 at most, but on rutile TiO₂(110) the thickness moved it by up to 0.3 eV (12%).", "adsorption_energy_eV": {"r²SCAN+rVV10": -0.34, "rev-vdW-DF2": -0.25, "RPBE-D3": -0.19, "HSE06-D3": -0.34, "ωB97M-V": -0.35}, "agreement": "The 5 functionals agree on the sign. They span 0.16 eV, or 47% of r²SCAN+rVV10's value.", "in_r²SCAN+rVV10": {"geometry": {"about": "A bond here is a distance within 0.4 Å of the sum of two covalent radii, or 0.3 Å with H.", "binding": "Its O is bonded to 1 La of the surface.", "bonds_to_the_surface": {"adsorbate O (which had bonds to 1 N) to surface La (which had bonds to 6 O)": {"ang": [2.98], "bond_index_ICOBI": [0.1]}}, "height_of_its_lowest_O_over_the_outermost_O_ang": 2.35, "its_most_changed_bonds_free_and_adsorbed_ang": {"N–O": [[1.179, 1.182]], "N–N": [[1.126, 1.124]]}, "largest_move_in_the_slab_but_for_H_ang": {"La": 0.02}, "shortest_distance_to_its_periodic_images_ang": 9.54}, "parts_of_the_energy_eV": {"straining_the_slab": 0.0, "straining_the_adsorbate": 0.0, "joining_the_two_in_those_shapes": -0.34}, "rVV10's_term_within_the_whole_eV": -0.15, "bader_charges_e": {"net_on_the_adsorbate's_atoms": -0.02, "at_its_closest_bonds_before_and_after": {"adsorbate O (which had bonds to 1 N)": [-0.36, -0.39], "surface La (which had bonds to 6 O)": [2.09, 2.09]}}, "dipole_of_the_free_adsorbate_debye": 0.12, "shift_of_the_vacuum_level_on_adsorption_eV": -0.1, "vibrations": {"about": "Harmonic and unscaled. The slab is fixed. Modes against the surface are rough, and those under 100 cm⁻¹ aren't listed.", "free_per_cm": [2343, 1338, 617, 616], "adsorbed_per_cm": [2346, 1330, 603, 586, 130], "change_of_zero_point_energy_on_adsorption_eV": 0.02}, "structure": {"about": "In Å, from the slab's nearest atom, with z along the outward normal.", "cell_ang": [[11.786, 0.0, 0.0], [-5.893, 10.207, 0.0], [0.0, 0.0, 27.0]], "adsorbate": ["N 0.77 -1.44 2.67", "N -0.33 -1.28 2.52", "O -1.48 -1.11 2.36"], "nearest_atoms_of_the_slab": ["O 0.00 0.00 0.00", "La -1.99 -1.13 -0.57", "O -1.96 -3.41 0.02", "La 1.97 -1.14 -0.57", "O 1.96 -3.41 0.01", "O -3.95 0.00 0.01", "O 3.93 0.00 0.03", "La 0.00 -4.54 -0.60", "La 0.00 2.27 -0.60", "O 0.00 -2.28 -2.10"]}}, "orbital_levels_from_the_vacuum_eV": {"about": "A thin slab's edges differ from a thick crystal's, and may be those of either face. An empty level within 1.2 eV of the vacuum is left out.", "r²SCAN+rVV10": {"clean_slab_over_the_whole_zone": {"highest_filled": -5.74, "lowest_empty": -1.34}, "free_adsorbate": {"highest_filled": -8.64, "lowest_empty": -1.22}, "clean_slab_on_the_mesh": {"highest_filled": -5.81, "lowest_empty": -1.34}, "with_the_adsorbate_on_the_mesh": {"highest_filled": -5.7, "lowest_empty": -1.72, "shares_of_those_on_the_adsorbate": [0.0, 0.87]}}, "HSE06": {"clean_slab_over_the_whole_zone": {"highest_filled": -6.36}, "free_adsorbate": {"highest_filled": -9.42}, "clean_slab_on_the_mesh": {"highest_filled": -6.44}, "with_the_adsorbate_on_the_mesh": {"highest_filled": -6.34, "lowest_empty": -1.23, "shares_of_those_on_the_adsorbate": [0.0, 0.82]}}}, "runs_below": "They are those on the slab with its adsorbate, and any that ran out of memory. The references' had like inputs, and are left out with their warnings. The first steps were stopped after six on purpose, which the DFT code can call a failure.", "run_times": ["search for poses with the learned potential PET-MAD-S 1.6.0 and D3 (93 atoms): 697 s on 16 vCPUs (AMD EPYC).", "r²SCAN+rVV10 first steps from several poses in the DFT code, 3 runs (93 atoms): 146 to 439 s each on 8 vCPUs (AMD EPYC, Intel Xeon).", "r²SCAN+rVV10 relaxation, 4 runs (93 atoms): 79 to 498 s each on 8 vCPUs (Intel Xeon).", "r²SCAN+rVV10 forces at displaced structures, for vibrations, in the DFT code (93 atoms): 460 s on 8 vCPUs (AMD EPYC).", "r²SCAN+rVV10 single point (93 atoms): 142 s on 8 vCPUs (AMD EPYC).", "rev-vdW-DF2 and RPBE single points (93 atoms): 43 s on 8 vCPUs (AMD EPYC).", "HSE06 single point (93 atoms): 298 s on 8 vCPUs (AMD EPYC).", "ωB97M-V single point (93 atoms): 1,486 s on 8 vCPUs (Intel Xeon)."]}